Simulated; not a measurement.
{"formula": "BaAu4Sn", "space_group": "Cmcm", "property": "orbital make-up of the electronic states", "method": {"name": "r²SCAN, with Löwdin's projections of the states", "program": "our DFT code", "known_error": "In our tests on 61 crystals, our DFT code and VASP agreed within 0.05 eV on a centre and 1 point on a share nine times in ten, but another choice of orbitals often changes a share by 10 to 60% of itself, and typically moves a centre by 0.1 eV, or by 0.3 for an early metal's d and 0.7 for a metal's p."}, "notes": ["Our DFT code projects the states on free atoms' orbitals, made orthogonal by Löwdin's method, and our own script averages over energy, so counts and shares are approximate.", "A shell's centre is the mean energy of the middle 80% of its filled states, over all its element's atoms, and its marks are the means around their 10% and 90% points. Its count includes its share of the bonds, so a formally empty shell has one too.", "Energies are from the Fermi level, and states are counted down to −12 eV, or −17 for Ba 5p, Sn 5s and Sn 5p. A shell may have gaps between its marks, so its centre is a mean and needn't be a level. Weight in a distant band can pull a mark far out, and the centre too.", "Densities of states are of both spins, and are converged to about 5%, except beside narrow peaks and in dips. Those at the Fermi level are averaged over about 0.1 eV, so beside a steep edge they take in its tail.", "The empty d shell of Ba is projected on for the shares, and not for the counts.", "The d shell of Ba is wide enough to take in part of the neighbours' states, so its weight at the Fermi level can be too high.", "These states are calculated without spin–orbit coupling, which would split Au 5d, Ba 5p and Sn 5p."], "caution": "Some of these results are doubtful; see the notes after them.", "values": {"filled_shells": {"Ba 5p": {"electrons_per_atom": 6.0, "centre_eV": -13.96, "lower_mark_eV": -14.0, "upper_mark_eV": -13.9}, "Au 5d": {"electrons_per_atom": 9.8, "centre_eV": -4.34, "lower_mark_eV": -5.6, "upper_mark_eV": -3.1}, "Sn 5s": {"electrons_per_atom": 1.6, "centre_eV": -7.87, "lower_mark_eV": -9.6, "upper_mark_eV": -1.6}, "Sn 5p": {"electrons_per_atom": 3.0, "centre_eV": -3.69, "lower_mark_eV": -6.3, "upper_mark_eV": -0.9}}, "states_at_the_fermi_level_per_eV_per_atom": 0.2, "mean_states_per_eV_per_atom_in_ranges_from_the_fermi_level": {"−1.5 to 0 eV": 0.3, "−0.3 to 0 eV": 0.26, "0 to 0.3 eV": 0.23, "0 to 1.5 eV": 0.39}, "shares_at_the_fermi_level_percent": {"Sn 5p": 25, "Ba 5d": 16, "Au 5d": 13, "Sn 5s": 6, "the rest": 40}, "states_at_the_fermi_level_per_eV_per_atom_of_its_element": {"Ba 5d": 0.2, "Au 5d": 0.04, "Sn 5s": 0.07, "Sn 5p": 0.3}}, "structure": {"cell": {"a": 5.354, "b": 16.01, "c": 7.125}, "sites": [["Ba", "4c", 0, 0.3961, 0.25], ["Au", "4a", 0, 0, 0], ["Au", "4c", 0, 0.6131, 0.25], ["Au", "8f", 0, 0.2281, 0.5574], ["Sn", "4c", 0, 0.1281, 0.25]], "relaxed_in": "r²SCAN", "starting_structure": "a calculated one from the Alexandria database"}, "ground_state": {"method": "r²SCAN", "program": "our DFT code", "energy_above_hull_meV_per_atom": 88, "magnetic_order": "none"}, "notes_on_the_results": {"notes": ["Within 1.5 eV of the Fermi level the density of states, per eV and atom and averaged over about 0.1 eV, is highest (0.56) at the upper end of that range. Within 1.5 eV of the Fermi level it is lowest (0.20) at the Fermi level.", "The rest of the states lies in shells that aren't named, such as most elements' outer s, or in no orbital, as between the atoms. At the Fermi level it is so large that the named shells are a poor description. Most metals' empty p shells aren't projected on, so their neighbours' counts and shares take in part of that weight."]}, "run_times": {"this_property": ["Our DFT code, r²SCAN single point with density of states, 2 runs (12 atoms, 245 k-points, 1,521-point k-mesh for the density of states): 80 s to 1.7 min each on 16 vCPUs (Intel Xeon).", "Of these, the runs added for the analysis of the shells (methods run: r²SCAN) used 21 vCPU-minutes.", "Of these, the runs added for the analysis of the Fermi level (methods run: r²SCAN) used 28 vCPU-minutes.", "A calculation may also rest on runs that weren't added for it."]}}